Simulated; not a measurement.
{"formula": "Na3Au2Sn4", "space_group": "C2/m", "property": "Bader charges", "method": {"name": "r²SCAN, with Bader's analysis of the density", "program": "our DFT code", "known_error": "In our tests on over 100 crystals, our DFT code's and VASP's mean charges of an element differed by 0.01 e in the median, and by about 0.3 e at most, in perchlorates, where our DFT code's match a calculation with all the electrons."}, "notes": ["A Bader charge is not an oxidation state: in a salt it's usually smaller, and in an alloy it also counts how the atoms share the space.", "Our own script averages the atoms' charges, and gives any maximum of the density on a bond between two like atoms of a non-metal or metalloid to those atoms.", "Electrons between the atoms, as in an electride, count as an atom's unless the density has a maximum there.", "The values leave out spin–orbit coupling."], "structure": {"cell": {"a": 11.301, "b": 4.654, "c": 9.316, "beta": 113.65}, "sites": [["Na", "2a", 0, 0, 0], ["Na", "4i", 0.314, 0, 0.3787], ["Au", "4i", 0.4036, 0, 0.7356], ["Sn", "4i", 0.0137, 0, 0.348], ["Sn", "4i", 0.2524, 0, 0.9018]], "relaxed_in": "r²SCAN", "starting_structure": "a calculated one from the Alexandria database"}, "values": {"mean_charges_e": {"Na": 0.83, "Au": -0.97, "Sn": -0.14}, "mean_basin_volumes_Å3": {"Na": 9.6, "Au": 34.0, "Sn": 31.9}}, "ground_state": {"method": "r²SCAN", "program": "our DFT code", "energy_above_hull_meV_per_atom": 0, "magnetic_order": "none"}, "run_times": {"this_property": ["Our DFT code, r²SCAN single point with Bader charges (9 atoms, 480 k-points): 9 s on 16 vCPUs (AMD EPYC)."]}}